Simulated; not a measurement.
{"material": "amorphous Si₆₀B₄₀ oxynitride with 39% N", "family": "silicate glasses and oxynitrides", "design": {"base": "Si", "second": "B", "second_percent": 40, "third": null, "third_percent": 0, "fourth": null, "fourth_percent": 0, "nitrogen": 39}, "nominal_atomic_percent": {"B": 15.96, "N": 23.44, "O": 36.66, "Si": 23.94}, "method": "The learned potential PET-MAD-S 1.6 cooled 6 melts of about 101 atoms (starting temperature 3900 to 4300 K) at 110 to 120 K/ps, with its pressure corrected to DFT's, to 45% of their starting temperature, and then to 300 K in a few ps. r²SCAN+rVV10 then relaxed each glass's atoms and volume at 0 K. Springs kept the hot anions from pairing. So fast a quench leaves more disorder than a real glass has, and the composition may really crystallise or unmix. VASP then calculated the cells in r²SCAN+rVV10 at one k-point, without spin. A cell counts as relaxed if no force is over 0.15 eV/Å. A learned potential proposes how the ions follow a strain or a field, and directions in which it slides are pinned. That can leave one cell's modulus a fifth too high. The moduli are Voigt's averages, an upper bound. Neighbours are counted within 1.32 times the cation's usual distance to its three nearest anions, and their means are over the cations. The mean bond length averages each kind of bond's median. The formation energy is from the elements' crystals and molecules, whose runs had their own cutoff and k-meshes, with no correction. The electrons' responses are plain r²SCAN's. The spectrum is of independent electrons on a finer mesh, with the empty bands raised by HSE06's shift. Tauc's line is fitted where α is 30,000 to 200,000 per cm, and no gap is given where it ends well below the cells' lowest transitions. The index is at 633 nm, from ε∞ in a finite field, with that spectrum's dispersion.", "check_against_measurements": {"summary": "Against measurements on dense films and bulk glasses of oxides and oxynitrides, this method's mean error, and its root-mean-square error in a change, were: density 1% low and 5% (45 cases); Young's modulus 18% low and 21% (29 cases); index 1% high and 3% (34 cases); dielectric constant κ 3% low and 37% (76 cases); Tauc gap 13% low and 23% (31 cases, and 1 with no value). Over amorphous materials of all sorts, they were 1% high and 2% for 50 bond lengths, and 1% high and 13% for 53 coordination numbers. No formation energy or thermal conductivity was compared.", "properties": {"density": {"bar": "met", "least_change_taken_as_resolved": "12%"}, "Young's modulus": {"bar": "missed, with an error in a change of 21% (23% among films), against a bar of 11% and 64% for predicting no change", "least_change_taken_as_resolved": "26%"}, "refractive index": {"bar": "missed, with an error in a change of 4.1% among films, against a bar of 3.5% and 19% for predicting no change", "least_change_taken_as_resolved": "7%"}, "dielectric constant κ": {"bar": "missed, with an error in a change of 37% (45% among films), against a bar of 15% and 90% for predicting no change", "least_change_taken_as_resolved": "57%"}, "Tauc gap": {"bar": "missed, with an error in a change of 23%, against a bar of 9% and 39% for predicting no change", "least_change_taken_as_resolved": "26%"}, "mean bond length": {"bar": "missed, with an error in a change of 2.7% among films, against a bar of 2% and 22% for predicting no change", "least_change_taken_as_resolved": "4%"}, "mean coordination number": {"bar": "missed, with an error in a change of 13% (15% among films), against a bar of 10% and 69% for predicting no change", "least_change_taken_as_resolved": "17%"}}}, "caution": "Some of these results are doubtful; see the notes after them.", "density_g_per_cm3": {"mean": 2.345, "standard_error": 0.032, "cells": 6}, "youngs_modulus_gpa": {"mean": 99.237, "standard_error": 4.907, "cells": 6}, "refractive_index": {"mean": 1.658, "standard_error": 0.012, "cells": 4}, "static_dielectric_constant": {"mean": 4.877, "standard_error": 0.139, "cells": 4}, "tauc_gap_ev": {"mean": 5.217, "standard_error": 0.272, "cells": 4}, "mean_coordination": {"mean": 3.564, "standard_error": 0.023, "cells": 6}, "mean_bond_length_angstrom": {"mean": 1.59, "standard_error": 0.003, "cells": 6}, "formation_energy_ev_per_atom": {"mean": -2.006, "standard_error": 0.009, "cells": 6}, "reuss_lower_bound_on_youngs_modulus_gpa": 90.896, "neighbours": {"B": {"N": {"number": 1.625, "median_distance_angstrom": 1.455}, "O": {"number": 1.281, "median_distance_angstrom": 1.374}}, "N": {"B": {"number": 1.099, "median_distance_angstrom": 1.455}, "Si": {"number": 1.796, "median_distance_angstrom": 1.728}}, "O": {"B": {"number": 0.557, "median_distance_angstrom": 1.374}, "Si": {"number": 1.471, "median_distance_angstrom": 1.629}}, "Si": {"N": {"number": 1.759, "median_distance_angstrom": 1.728}, "O": {"number": 2.241, "median_distance_angstrom": 1.629}}}, "spectrum": {"note": "Near and below the gap it includes the defect states that so fast a quench leaves.", "photon_energy_ev": [4.2, 4.7, 5.2, 5.7, 6.2, 6.7, 7.2, 7.7, 8.2], "epsilon_2": [0.0, 0.002, 0.027, 0.059, 0.283, 0.481, 0.823, 1.08, 1.533]}, "notes_on_the_results": {"known_limit": "Over the 6 cells of amorphous Si₆₀B₄₀ oxynitride with 39% N, 13 of the 96 B atoms have only two neighbours. The learned potential's fast quench often leaves such atoms, so boron's coordination here, and the properties that depend on it, needn't be a real glass's.", "remarks": ["HSE06's highest filled and lowest empty levels at Γ, which may be a defect's, lie 4.99, 4.91, 5.60, 4.52 eV apart in the cells. It puts the six levels on each side of the gap 0.95 eV further apart, on average, than r²SCAN does.", "Tauc's line is fitted to the cells' mean r²SCAN spectrum of independent electrons, raised by that much, where α is 30,000 to 200,000 cm⁻¹. α first reaches 10,000 cm⁻¹ at 5.75 eV and 100,000 cm⁻¹ at 6.80 eV.", "The cells' own indices are 1.672, 1.678, 1.622, 1.658, and those cells' mean density is 2.349 g/cm³."]}, "run_times": ["melt and quench on the learned potential PET-MAD-S 1.6 (with VASP's single points, to correct its pressure), 6 runs (98 to 103 atoms): 3,813 to 8,806 s each on 4 vCPUs (AMD EPYC, Intel Xeon).", "r²SCAN+rVV10 relaxation in VASP, 6 runs (98 to 103 atoms): 260 to 529 s each on 16 vCPUs (AMD EPYC, Intel Xeon).", "r²SCAN response to a field in VASP, 4 runs (98 to 103 atoms): 582 to 1,267 s each on 16 vCPUs (AMD EPYC, Intel Xeon).", "r²SCAN+rVV10 force constants in VASP, 4 runs (98 to 103 atoms): 425 to 671 s each on 16 vCPUs (AMD EPYC, Intel Xeon).", "r²SCAN+rVV10 elastic constants in VASP, 6 runs (98 to 103 atoms): 801 to 1,180 s each on 16 vCPUs (AMD EPYC, Intel Xeon).", "HSE06 levels in VASP, 4 runs (98 to 103 atoms): 124 to 133 s each on 16 vCPUs (AMD EPYC).", "r²SCAN optical spectrum in VASP, 4 runs (98 to 103 atoms): 379 to 1,150 s each on 16 vCPUs (AMD EPYC, Intel Xeon)."]}